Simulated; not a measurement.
{"formula": "Rb3Sr2NpS6", "space_group": "C2/m", "property": "Mössbauer parameters", "of": {"nucleus": "237Np"}, "method": {"name": "r²SCAN+rVV10", "program": "dft", "known_error": "In our tests its isomer shifts missed 6 measured ones by 6 mm/s on average, of a range of 92."}, "notes": ["The parameters are for atoms at rest. They are calculated with harder PAW data than usual. Velocities are for the γ ray of 59.54 keV. The coupling is eQVzz, for the ground level's tabulated quadrupole moment Q of +3886 mb (Stone, IAEA, INDC(NDS)-0833, 2021).", "The isomer shift is against NpAl₂, from the density at the nucleus by a straight line that is fitted to the measured shifts of 6 sites. So few sites, of which only one is in a metal, make the known error itself unsure. The one of Np(VI) was missed by 16 mm/s when it was left out of the fit. We haven't compared this nucleus's calculated couplings with measured ones.", "Spin–orbit coupling is left out, which can move the gradients at and beside Np. In our tests it moved some heavy elements' by next to nothing, and Bi's in Bi₂Se₃ by over half.", "The gradients are those of the magnetic state, whose order, uneven filling of the orbitals or slight distortion can give a site a gradient or an asymmetry that the structure's symmetry forbids.", "The remaining notes are on the crystal's structure and ground state.", "A partly filled 5f shell has several states in r²SCAN, and a calculation can end in one that is up to 0.1 eV per atom above the lowest, with another gap and another ranking of the magnetic orders.", "The ground state's moments on neptunium are the spins alone, without the orbital moments that spin–orbit coupling brings. The real moments on neptunium, and their order, may be quite different, or they may vanish.", "r²SCAN puts the filled 5f levels of neptunium too high and the empty ones too low, so the real gap may be much wider than r²SCAN's.", "r²SCAN+rVV10 can choose the wrong magnetic order, or give one to a crystal that really has none."], "structure": {"cell": {"a": 7.321, "b": 12.663, "c": 7.97, "beta": 107.83}, "sites": [["Rb", "2a", 0, 0, 0], ["Rb", "4g", 0, 0.3262, 0], ["Sr", "4h", 0, 0.1662, 0.5], ["Np", "2d", 0, 0.5, 0.5], ["S", "4i", 0.2704, 0, 0.7005], ["S", "8j", 0.2157, 0.3506, 0.6985]], "relaxed_in": "r²SCAN+rVV10", "starting_structure": "a calculated one from the Alexandria database"}, "values": {"sites": {"Np": {"isomer_shift_mm_per_s": -19, "quadrupole_coupling_mm_per_s": null}}}, "ground_state": {"method": "r²SCAN+rVV10", "program": "dft", "energy_above_hull_meV_per_atom": 12, "magnetic_order": "antiferromagnetic"}, "notes_on_the_results": {"notes": ["At Np the calculation gives a quadrupole coupling eQVzz of +11.78 mm/s, from Vzz = +6.02 at 45° to its shortest bond (to S) and η = 0.43, with Vzz in 10²¹ V/m².", "No quadrupole coupling is given as a value, since the f shell may be partly filled, and this calculation can't be relied on for which of its orbitals are filled.", "No hyperfine field is given, since at Np it usually comes mostly from the 5f electrons' orbital moment, which needs spin–orbit coupling."]}, "run_times": {"this_property": ["r²SCAN+rVV10 single point with electric field gradients (24 atoms, 72 k-points, spin-polarised, 800 eV cutoff): 8.8 min on 16 vCPUs (AMD EPYC)."]}}